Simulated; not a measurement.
{"formula": "TaCo2Ir", "space_group": "P4/mmm", "property": "magnetic ground state among collinear orders", "method": {"name": "r²SCAN", "program": "dft", "known_error": "On metals of V to Ni other than oxides and halides in our tests, it told rightly whether a magnet has a net moment or is an antiferromagnet in 82 of 96, made strong magnets' net moments 14% too large on average, and gave moments to 13 of 22 that have no magnetic order. Its competing phases and elements may have used any of our builds. Put on one zero, their energies agreed within 0.13 meV per atom in nine of ten, but about one magnetic run in fifty ended in another state."}, "notes": ["The moments are spins alone, and a site's is that within a sphere whose radius is about 0.4 of its atom's shortest bond.", "The values with spin–orbit coupling rest on a further run, with no atom moved and the spins started along c. All the others leave it out.", "Moments that are too large can reverse the polarisation's sign, as they do in iron.", "r²SCAN puts the magnetic metals Cr, Fe and Co too low in energy beside many of their compounds, so one that has been made can seem unstable, most of all where that element is among its competing phases.", "In our tests r²SCAN made most magnetic metals' net moments too large, a few by over half. A weak moment can be several times too large, and even a large one may not be real."], "caution": "Some of these results are doubtful; see the notes after them.", "values": {"magnetic_order": "ferromagnetic", "kind_of_order_is_decided_in_this_method": true, "net_moment_μB_per_formula_unit": 1.61, "magnetisation_T": 0.36, "site_moments_μB": {"Ta": -0.24, "Co": 1.04, "Ir": 0.1}, "spin_polarisation_at_fermi_level_percent": -63, "with_spin_orbit": {"sizes_of_spin_moments_μB": {"Ta": 0.23, "Co": 1.03}, "net_spin_moment_μB_per_formula_unit": 1.61}, "without_it_on_the_same_k_points": {"sizes_of_spin_moments_μB": {"Ta": 0.24, "Co": 1.04}, "net_spin_moment_μB_per_formula_unit": 1.6}, "list_of_orders": [{"order": "parallel spins", "energy_meV_per_magnetic_atom": 0}, {"order": "spins opposed in 1/4 of the Co–Co pairs at 2.65 Å, none at 3.69 Å and half at 3.75 Å", "energy_meV_per_magnetic_atom": 9.7}, {"order": "spins opposed in half of the Co–Co pairs at 2.65 Å, none at 3.69 Å and all at 3.75 Å", "energy_meV_per_magnetic_atom": 18.0}, {"order": "spins opposed in all of the Co–Co pairs at 2.65 Å, all at 3.69 Å and none at 3.75 Å", "energy_meV_per_magnetic_atom": 21}]}, "structure": {"cell": {"a": 3.754, "c": 3.692}, "sites": [["Ta", "1a", 0, 0, 0], ["Co", "2e", 0, 0.5, 0.5], ["Ir", "1c", 0.5, 0.5, 0]], "relaxed_in": "r²SCAN", "starting_structure": "a calculated one from the Alexandria database"}, "ground_state": {"method": "r²SCAN", "program": "dft", "energy_above_hull_meV_per_atom": 12}, "notes_on_the_results": {"notes": ["By their coarse meshes of k-points, the list's energies can be several meV off.", "The polarisation is averaged over about 0.1 eV, and is negative since it favours the minority spin.", "This is the lowest state found from 11 collinear starts. The list's distances and energies, per Co, are from rougher runs with fewer k-points, on the structure relaxed from parallel spins. With the two compared states relaxed and with the full k-points, the best other state of short period (spins opposed in half of the pairs at 2.65 Å, none at 3.69 Å and all at 3.75 Å) lies 17.9 meV per Co higher. An order that turns over less often, as with two layers up and two down, or unevenly, as with one spin in four, lies closer to parallel spins, at +9.9 meV per Co with the full k-points, but isn't counted as the best other state. The list leaves out further states, from +21 up."]}}